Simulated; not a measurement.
{"formula": "CsCrAs2O7", "space_group": "P2_1/c", "property": "magnetic ordering temperature, exchange couplings and magnons", "method": {"name": "r²SCAN+U (U = 1 eV on Cr) fit to collinear orders' energies, with a classical Monte Carlo", "program": "The DFT code and UppASD 6.0.2", "known_error": "On oxides and fluorides with a U it was mostly too low, and came within a quarter of the measured ordering temperature for 7 of 9 in our first test but only 1 of 11 in a second, where it gave 0.1 to 2 times the measured one, and it was far too high for a ferromagnetic iodide."}, "notes": ["These values belong to the calculated collinear order, which may well not be the real one, and another order would have others.", "The couplings are from the energies of collinear orders, with the relaxed crystal held. 20 runs were made, in cells of up to 88 atoms. The k-meshes have 8 to 16 points.", "The model leaves out anisotropy, which can hold a collinear order against a small gain.", "The Curie–Weiss temperature is much rougher than an ordering temperature, and can have the wrong sign where couplings compete.", "A coupling's neighbours are the number of such pairs that an atom of its first site has, on average.", "With the same couplings, quantum spins S would have mean-field and Curie–Weiss temperatures (S + 1)/S times as large as these classical ones.", "With a U the couplings and magnons may still be too strong. Classical spins order too low, which can hide that in the temperature.", "The remaining notes are on the crystal's structure and ground state.", "In our tests on oxides, the gap in r²SCAN with a U missed measured ones by 0.5 eV on average, and was about as often too wide as too narrow.", "r²SCAN+U can choose the wrong magnetic order, or give one to a crystal that really has none."], "caution": "Some of these results are doubtful; see the notes after them.", "structure": {"cell": {"a": 7.94, "b": 10.115, "c": 8.685, "beta": 105.92}, "sites": [["Cs", "4e", 0.1792, 0.1965, 0.0441], ["Cr", "4e", 0.2393, 0.6009, 0.2668], ["As", "4e", 0.1358, 0.5895, 0.8408], ["As", "4e", 0.4304, 0.6315, 0.686], ["O", "4e", 0.0169, 0.5074, 0.276], ["O", "4e", 0.0968, 0.7404, 0.7587], ["O", "4e", 0.1523, 0.5804, 0.0334], ["O", "4e", 0.2956, 0.6054, 0.505], ["O", "4e", 0.3372, 0.5361, 0.8134], ["O", "4e", 0.3655, 0.075, 0.7817], ["O", "4e", 0.4414, 0.7116, 0.2531]], "relaxed_in": "r²SCAN+U (U = 1 eV on Cr)", "starting_structure": "a measured one from the Crystallography Open Database"}, "values": {"neel_temperature_K": null, "mean_field_temperature_K": null, "curie_weiss_temperature_K": 1.2, "model_keeps_the_order": false, "magnon_bandwidth_meV": null, "mean_spins_with_what_they_induce_μB": {"Cr": 3.0}, "chief_couplings": [{"pair": "Cr–Cr", "distance_Å": 5.29, "neighbours": 2, "spins": "parallel", "J_meV": -0.48}, {"pair": "Cr–Cr", "distance_Å": 5.34, "neighbours": 1, "spins": "opposed", "J_meV": -0.16}, {"pair": "Cr–Cr", "distance_Å": 5.52, "neighbours": 1, "spins": "parallel", "J_meV": 1.08}, {"pair": "Cr–Cr", "distance_Å": 6.28, "neighbours": 2, "spins": "parallel", "J_meV": 0.57}, {"pair": "Cr–Cr", "distance_Å": 6.59, "neighbours": 2, "spins": "opposed", "J_meV": -0.38}, {"pair": "Cr–Cr", "distance_Å": 6.59, "neighbours": 1, "spins": "parallel", "J_meV": -0.01}, {"pair": "Cr–Cr", "distance_Å": 7.3, "neighbours": 1, "spins": "opposed", "J_meV": -0.06}, {"pair": "Cr–Cr", "distance_Å": 7.94, "neighbours": 2, "spins": "opposed", "J_meV": 0.01}, {"pair": "Cr–Cr", "distance_Å": 8.68, "neighbours": 2, "spins": "parallel", "J_meV": 0.02}]}, "ground_state": {"method": "r²SCAN+U", "program": "dft", "energy_above_hull_meV_per_atom": 0, "magnetic_order": "antiferromagnetic"}, "notes_on_the_results": {"notes": ["They are fitted to E = −Σ J e·e over pairs of unit vectors, so a positive J favours parallel spins. There are 11 couplings, out to 8.7 Å, which take in those of longer bonds. Of the couplings, 2 are too small to tell from none, and taken as none. The fit misses the energies by 0.01 meV per spin, where those energies span 3.2 meV per spin.", "All of one atom's couplings add up to: Cr +2.25 meV. In such a sum each counts as positive where it favours this order. In the model, parallel spins lie 0.96 meV per spin above this order, with the structure held.", "Cooled in UppASD, the model ends in a spiral or canted state, 0.04 meV per spin below this order. That gain is 3.6% of the cooled state's energy. In that state the Cr–Cr pairs at 5.29 Å that are parallel in this order have a mean cosine of +0.23, and the Cr–Cr pairs at 5.52 Å that are parallel in this order have a mean cosine of +0.69.", "In a classical Monte Carlo (UppASD) the cooled state orders at 3.9 K, against 9.0 K in mean field. Since that state isn't the collinear order that was calculated, neither of its temperatures is given as a value."]}, "run_times": {"this_property": ["r²SCAN+U single point, 20 runs (spin-polarised): from 15 s (44 atoms, 16 k-points) to 49 s (88 atoms, 12 k-points) on 16 vCPUs (AMD EPYC), summing to 11 min.", "UppASD, classical Heisenberg Monte Carlo temperature scan with the model's ground state (8 spins and 56 couplings per cell, supercells of some thousands of spins): 28 s on 16 vCPUs (Intel Xeon).", "Together these used 3.1 vCPU-hours."]}}